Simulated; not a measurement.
{"material": "amorphous Sc₀.₆Y₀.₄O₀.₉₁N₀.₃₉ on GaN", "family": "amorphous insulators on GaN and silicon carbide", "design": {"channel": "GaN", "host": "Sc", "guest": "Y", "share": 0.4, "nitrogen": 0.3}, "what": "one periodic stack of amorphous Sc₀.₆Y₀.₄O₀.₉₁N₀.₃₉ and GaN(0001), with two interfaces", "formula": "Ga120Sc30Y20H18N142O51", "method": "Quenched from the melt with the learned potential PET-MAD, and partly relaxed in r²SCAN with the channel's inner planes held. The barriers use this stack's line-up, HSE06 edges for the channel, and dielectric-dependent PBE0 edges for the vibrating glass. The channel is two mirrored halves, whose backs are capped with hydrogen and face each other across a gap.", "check_against_measurements": {"summary": "Barriers for holes were compared with 18 photoemission values from three groups, mostly of simple oxides on GaN. A change of insulator within one group's values was 0.63 eV off, against 1.03 eV for predicting no change, but among the metal oxides alone it was hardly better than predicting no change. Barriers for electrons failed the same check (1.6 eV off, no better than no change), and oxynitrides, the interface's own dipole and the other properties are unchecked.", "properties": {"barrier for holes": {"bar": "missed, with an error in a change of 0.63 eV, where 0.5 was allowed and predicting no change gives 1.03", "least_change_taken_as_resolved": "0.65 eV"}}, "failed": {"barrier for electrons": "an error in a change of 1.63 eV, against a bar of 0.50 and 1.60 for predicting no change"}}, "known_limit": "Against 12 measured cases on GaN and SiC, ten of this method's conduction edges were within about 0.8 eV, as often high as low. MgO's was about 3 eV too low, and that of an oxide of Al and Ti 1.5 eV too high. So a change in the barrier for electrons between insulators was no better than predicting none.", "caveats": ["By our own rule, a cell is partly crystallised if its cations' strongest Bragg peak is over half a perfect crystal's. Glassy ones have 0.15 to 0.4 of it, and some lie between.", "The hybrid's gaps of these glasses can miss those of real films by about 2 eV either way. Silica's is 9.9 eV against a measured 8.9 (Afanas'ev and Stesmans, 2000), and MgO's barriers on GaN are 2.3 eV for holes and 0.1 for electrons, against a measured 1.2 and 2.8 (Supardan and colleagues, 2019)."], "quench_ps": 13.8, "partly_crystallised": false, "strongest_bragg_peak_of_the_cations": 0.369, "barriers_ev": {"electrons": 1.484, "holes": -0.626}, "r2scan_gap_at_one_k_point_ev": 1.226, "largest_force_left_ev_angstrom": 0.225, "structure_from_learned_potential": {"lattice_angstrom": [[9.567, 5.524, 0.0], [-9.567, 5.524, 0.0], [0.0, 0.0, 47.858]], "sites_fractional": [["Ga", 0.9945, 0.4993, 0.5856], ["Ga", 0.1678, 0.8296, 0.5838], ["Ga", 0.9975, 0.9987, 0.5865], ["Ga", 0.1662, 0.3385, 0.576], ["Ga", 0.3318, 0.6667, 0.5844], ["Ga", 0.3287, 0.1652, 0.589], ["Ga", 0.5051, 0.4986, 0.5872], ["Ga", 0.657, 0.8317, 0.5881], ["Ga", 0.4945, 0.0032, 0.5854], ["Ga", 0.6679, 0.3372, 0.5868], ["Ga", 0.8347, 0.675, 0.5872], ["Ga", 0.8279, 0.1612, 0.5909], ["N", 0.1626, 0.6604, 0.5713], ["N", 0.3287, 0.0029, 0.5721], ["N", 0.1637, 0.1677, 0.5732], ["N", 0.339, 0.501, 0.5717], ["N", 0.4951, 0.8363, 0.5723], ["N", 0.4967, 0.3288, 0.5735], ["N", 0.6656, 0.6693, 0.5731], ["N", 0.8303, 0.999, 0.5744], ["N", 0.669, 0.1696, 0.574], ["N", 0.8308, 0.5052, 0.5732], ["N", 0.0018, 0.8363, 0.5727], ["N", 0.993, 0.3292, 0.5733], ["Ga", 0.1662, 0.6658, 0.5312], ["Ga", 0.3333, 0.0008, 0.5318], ["Ga", 0.1668, 0.1637, 0.5312], ["Ga", 0.3373, 0.5028, 0.5305], ["Ga", 0.5004, 0.8345, 0.5319], ["Ga", 0.4996, 0.3324, 0.5326], ["Ga", 0.667, 0.6676, 0.5325], ["Ga", 0.8324, 1.0, 0.5331], ["Ga", 0.6675, 0.1673, 0.5328], ["Ga", 0.8323, 0.5011, 0.5322], ["Ga", 0.9995, 0.833, 0.5319], ["Ga", 0.9953, 0.332, 0.5312], ["N", 0.0, 0.5, 0.5186], ["N", 0.1667, 0.8333, 0.5186], ["N", 0.0, 0.0, 0.5186], ["N", 0.1667, 0.3333, 0.5186], ["N", 0.3333, 0.6667, 0.5186], ["N", 0.3333, 0.1667, 0.5186], ["N", 0.5, 0.5, 0.5186], ["N", 0.6667, 0.8333, 0.5186], ["N", 0.5, 0.0, 0.5186], ["N", 0.6667, 0.3333, 0.5186], ["N", 0.8333, 0.6667, 0.5186], ["N", 0.8333, 0.1667, 0.5186], ["Ga", 0.0, 0.5, 0.4777], ["Ga", 0.1667, 0.8333, 0.4777], ["Ga", 0.0, 0.0, 0.4777], ["Ga", 0.1667, 0.3333, 0.4777], ["Ga", 0.3333, 0.6667, 0.4777], ["Ga", 0.3333, 0.1667, 0.4777], ["Ga", 0.5, 0.5, 0.4777], ["Ga", 0.6667, 0.8333, 0.4777], ["Ga", 0.5, 0.0, 0.4777], ["Ga", 0.6667, 0.3333, 0.4777], ["Ga", 0.8333, 0.6667, 0.4777], ["Ga", 0.8333, 0.1667, 0.4777], ["N", 0.1667, 0.6667, 0.4644], ["N", 0.3333, 1.0, 0.4644], ["N", 0.1667, 0.1667, 0.4644], ["N", 0.3333, 0.5, 0.4644], ["N", 0.5, 0.8333, 0.4644], ["N", 0.5, 0.3333, 0.4644], ["N", 0.6667, 0.6667, 0.4644], ["N", 0.8333, 1.0, 0.4644], ["N", 0.6667, 0.1667, 0.4644], ["N", 0.8333, 0.5, 0.4644], ["N", 0.0, 0.8333, 0.4644], ["N", 1.0, 0.3333, 0.4644], ["Ga", 0.1667, 0.6667, 0.4235], ["Ga", 0.3333, 1.0, 0.4235], ["Ga", 0.1667, 0.1667, 0.4235], ["Ga", 0.3333, 0.5, 0.4235], ["Ga", 0.5, 0.8333, 0.4235], ["Ga", 0.5, 0.3333, 0.4235], ["Ga", 0.6667, 0.6667, 0.4235], ["Ga", 0.8333, 1.0, 0.4235], ["Ga", 0.6667, 0.1667, 0.4235], ["Ga", 0.8333, 0.5, 0.4235], ["Ga", 0.0, 0.8333, 0.4235], ["Ga", 1.0, 0.3333, 0.4235], ["N", 0.0, 0.5, 0.4101], ["N", 0.1667, 0.8333, 0.4101], ["N", 0.0, 0.0, 0.4101], ["N", 0.1667, 0.3333, 0.4101], ["N", 0.3333, 0.6667, 0.4101], ["N", 0.3333, 0.1667, 0.4101], ["N", 0.5, 0.5, 0.4101], ["N", 0.6667, 0.8333, 0.4101], ["N", 0.5, 0.0, 0.4101], ["N", 0.6667, 0.3333, 0.4101], ["N", 0.8333, 0.6667, 0.4101], ["N", 0.8333, 0.1667, 0.4101], ["Ga", 0.0, 0.5, 0.3692], ["Ga", 0.1667, 0.8333, 0.3692], ["Ga", 0.0, 0.0, 0.3692], ["Ga", 0.1667, 0.3333, 0.3692], ["Ga", 0.3333, 0.6667, 0.3692], ["Ga", 0.3333, 0.1667, 0.3692], ["Ga", 0.5, 0.5, 0.3692], ["Ga", 0.6667, 0.8333, 0.3692], ["Ga", 0.5, 0.0, 0.3692], ["Ga", 0.6667, 0.3333, 0.3692], ["Ga", 0.8333, 0.6667, 0.3692], ["Ga", 0.8333, 0.1667, 0.3692], ["N", 0.1667, 0.6667, 0.3558], ["N", 0.3333, 1.0, 0.3558], ["N", 0.1667, 0.1667, 0.3558], ["N", 0.3333, 0.5, 0.3558], ["N", 0.5, 0.8333, 0.3558], ["N", 0.5, 0.3333, 0.3558], ["N", 0.6667, 0.6667, 0.3558], ["N", 0.8333, 1.0, 0.3558], ["N", 0.6667, 0.1667, 0.3558], ["N", 0.8333, 0.5, 0.3558], ["N", 0.0, 0.8333, 0.3558], ["N", 1.0, 0.3333, 0.3558], ["H", 0.3333, 1.0, 0.3345], ["H", 0.1667, 0.1667, 0.3345], ["H", 0.3333, 0.5, 0.3345], ["H", 0.5, 0.8333, 0.3345], ["H", 0.6667, 0.6667, 0.3345], ["H", 0.6667, 0.1667, 0.3345], ["H", 0.8333, 0.5, 0.3345], ["H", 0.0, 0.8333, 0.3345], ["H", 1.0, 0.3333, 0.3345], ["Ga", 0.9991, 0.4963, 0.9984], ["Ga", 0.1632, 0.8298, 0.0073], ["Ga", 0.9984, 0.9972, 0.0014], ["Ga", 0.1672, 0.3301, 0.0018], ["Ga", 0.3294, 0.66, 0.001], ["Ga", 0.3368, 0.1646, 0.0012], ["Ga", 0.4935, 0.4977, 0.0009], ["Ga", 0.6633, 0.8291, 0.003], ["Ga", 0.4976, 0.9894, 0.9974], ["Ga", 0.6643, 0.334, 0.9942], ["Ga", 0.824, 0.6568, 0.9945], ["Ga", 0.8301, 0.1631, 0.0071], ["N", 0.1624, 0.6618, 0.0136], ["N", 0.3348, 0.9953, 0.0132], ["N", 0.1674, 0.1624, 0.0139], ["N", 0.3277, 0.4961, 0.0152], ["N", 0.4945, 0.8284, 0.0142], ["N", 0.5015, 0.3316, 0.0131], ["N", 0.6666, 0.6628, 0.0135], ["N", 0.8332, 0.9981, 0.015], ["N", 0.6609, 0.1631, 0.011], ["N", 0.8319, 0.4959, 0.011], ["N", 0.9925, 0.8253, 0.0124], ["N", 0.9985, 0.3309, 0.0135], ["Ga", 0.1662, 0.6642, 0.0551], ["Ga", 0.3353, 0.0009, 0.0549], ["Ga", 0.1673, 0.1664, 0.0547], ["Ga", 0.3337, 0.4999, 0.0552], ["Ga", 0.4989, 0.833, 0.0546], ["Ga", 0.5014, 0.334, 0.0538], ["Ga", 0.6673, 0.6653, 0.0541], ["Ga", 0.8333, 0.9988, 0.0559], ["Ga", 0.6636, 0.1672, 0.0539], ["Ga", 0.8324, 0.4995, 0.0525], ["Ga", 0.9963, 0.831, 0.0545], ["Ga", 0.0015, 0.335, 0.0551], ["N", 0.0, 0.5, 0.0676], ["N", 0.1667, 0.8333, 0.0676], ["N", 0.0, 0.0, 0.0676], ["N", 0.1667, 0.3333, 0.0676], ["N", 0.3333, 0.6667, 0.0676], ["N", 0.3333, 0.1667, 0.0676], ["N", 0.5, 0.5, 0.0676], ["N", 0.6667, 0.8333, 0.0676], ["N", 0.5, 0.0, 0.0676], ["N", 0.6667, 0.3333, 0.0676], ["N", 0.8333, 0.6667, 0.0676], ["N", 0.8333, 0.1667, 0.0676], ["Ga", 0.0, 0.5, 0.1085], ["Ga", 0.1667, 0.8333, 0.1085], ["Ga", 0.0, 0.0, 0.1085], ["Ga", 0.1667, 0.3333, 0.1085], ["Ga", 0.3333, 0.6667, 0.1085], ["Ga", 0.3333, 0.1667, 0.1085], ["Ga", 0.5, 0.5, 0.1085], ["Ga", 0.6667, 0.8333, 0.1085], ["Ga", 0.5, 0.0, 0.1085], ["Ga", 0.6667, 0.3333, 0.1085], ["Ga", 0.8333, 0.6667, 0.1085], ["Ga", 0.8333, 0.1667, 0.1085], ["N", 0.1667, 0.6667, 0.1219], ["N", 0.3333, 1.0, 0.1219], ["N", 0.1667, 0.1667, 0.1219], ["N", 0.3333, 0.5, 0.1219], ["N", 0.5, 0.8333, 0.1219], ["N", 0.5, 0.3333, 0.1219], ["N", 0.6667, 0.6667, 0.1219], ["N", 0.8333, 1.0, 0.1219], ["N", 0.6667, 0.1667, 0.1219], ["N", 0.8333, 0.5, 0.1219], ["N", 0.0, 0.8333, 0.1219], ["N", 1.0, 0.3333, 0.1219], ["Ga", 0.1667, 0.6667, 0.1628], ["Ga", 0.3333, 1.0, 0.1628], ["Ga", 0.1667, 0.1667, 0.1628], ["Ga", 0.3333, 0.5, 0.1628], ["Ga", 0.5, 0.8333, 0.1628], ["Ga", 0.5, 0.3333, 0.1628], ["Ga", 0.6667, 0.6667, 0.1628], ["Ga", 0.8333, 1.0, 0.1628], ["Ga", 0.6667, 0.1667, 0.1628], ["Ga", 0.8333, 0.5, 0.1628], ["Ga", 0.0, 0.8333, 0.1628], ["Ga", 1.0, 0.3333, 0.1628], ["N", 0.0, 0.5, 0.1762], ["N", 0.1667, 0.8333, 0.1762], ["N", 0.0, 0.0, 0.1762], ["N", 0.1667, 0.3333, 0.1762], ["N", 0.3333, 0.6667, 0.1762], ["N", 0.3333, 0.1667, 0.1762], ["N", 0.5, 0.5, 0.1762], ["N", 0.6667, 0.8333, 0.1762], ["N", 0.5, 0.0, 0.1762], ["N", 0.6667, 0.3333, 0.1762], ["N", 0.8333, 0.6667, 0.1762], ["N", 0.8333, 0.1667, 0.1762], ["Ga", 0.0, 0.5, 0.2171], ["Ga", 0.1667, 0.8333, 0.2171], ["Ga", 0.0, 0.0, 0.2171], ["Ga", 0.1667, 0.3333, 0.2171], ["Ga", 0.3333, 0.6667, 0.2171], ["Ga", 0.3333, 0.1667, 0.2171], ["Ga", 0.5, 0.5, 0.2171], ["Ga", 0.6667, 0.8333, 0.2171], ["Ga", 0.5, 0.0, 0.2171], ["Ga", 0.6667, 0.3333, 0.2171], ["Ga", 0.8333, 0.6667, 0.2171], ["Ga", 0.8333, 0.1667, 0.2171], ["N", 0.1667, 0.6667, 0.2304], ["N", 0.3333, 1.0, 0.2304], ["N", 0.1667, 0.1667, 0.2304], ["N", 0.3333, 0.5, 0.2304], ["N", 0.5, 0.8333, 0.2304], ["N", 0.5, 0.3333, 0.2304], ["N", 0.6667, 0.6667, 0.2304], ["N", 0.8333, 1.0, 0.2304], ["N", 0.6667, 0.1667, 0.2304], ["N", 0.8333, 0.5, 0.2304], ["N", 0.0, 0.8333, 0.2304], ["N", 1.0, 0.3333, 0.2304], ["H", 0.3333, 1.0, 0.2518], ["H", 0.1667, 0.1667, 0.2518], ["H", 0.3333, 0.5, 0.2518], ["H", 0.5, 0.8333, 0.2518], ["H", 0.6667, 0.6667, 0.2518], ["H", 0.6667, 0.1667, 0.2518], ["H", 0.8333, 0.5, 0.2518], ["H", 0.0, 0.8333, 0.2518], ["H", 1.0, 0.3333, 0.2518], ["N", 0.9572, 0.9225, 0.7264], ["Y", 0.5609, 0.8362, 0.7188], ["Sc", 0.7346, 0.8815, 0.8777], ["Sc", 0.9608, 0.5078, 0.8147], ["O", 0.6651, 0.8553, 0.9657], ["O", 0.0643, 0.1482, 0.6826], ["O", 0.0124, 0.31, 0.9039], ["O", 0.4071, 0.0542, 0.8241], ["Y", 0.8147, 0.8758, 0.6483], ["Sc", 0.6929, 0.4823, 0.8689], ["O", 0.2837, 0.4285, 0.6654], ["O", 0.1231, 0.4753, 0.797], ["O", 0.3642, 0.8036, 0.7901], ["O", 0.731, 0.999, 0.7429], ["Y", 0.7834, 0.7018, 0.7119], ["Sc", 0.9613, 0.7933, 0.8759], ["N", 0.6549, 0.3384, 0.9545], ["O", 0.6183, 0.0702, 0.7944], ["Y", 0.0814, 0.0641, 0.8126], ["O", 0.464, 0.9684, 0.7311], ["Sc", 0.4624, 0.9951, 0.8602], ["N", 0.2906, 0.7928, 0.8499], ["Sc", 0.6049, 0.2303, 0.8162], ["O", 0.9145, 0.844, 0.7904], ["O", 0.4329, 0.1113, 0.8911], ["O", 0.8235, 0.1555, 0.6301], ["Y", 0.1553, 0.6258, 0.6468], ["O", 0.0391, 0.4502, 0.6802], ["O", 0.0701, 0.6941, 0.7937], ["O", 0.6726, 0.3537, 0.6264], ["O", 0.6873, 0.1859, 0.8478], ["O", 0.303, 0.5913, 0.907], ["O", 0.6333, 0.5536, 0.7992], ["Sc", 0.4939, 0.1936, 0.644], ["O", 0.064, 0.8937, 0.8407], ["Y", 0.1688, 0.379, 0.7039], ["O", 0.9797, 0.4785, 0.6235], ["Sc", 0.3734, 0.2528, 0.8786], ["Sc", 0.8888, 0.0621, 0.7137], ["O", 0.0213, 0.6744, 0.8993], ["Sc", 0.789, 0.7087, 0.8215], ["O", 0.1167, 0.7503, 0.678], ["Sc", 0.33, 0.2097, 0.7681], ["O", 0.4836, 0.0333, 0.6232], ["Y", 0.1628, 0.2391, 0.6414], ["O", 0.9985, 0.0038, 0.9631], ["Sc", 0.1766, 0.3905, 0.8315], ["N", 0.9328, 0.9379, 0.8977], ["Sc", 0.8662, 0.2876, 0.8744], ["N", 0.7919, 0.3715, 0.7927], ["N", 0.3728, 0.5471, 0.8435], ["O", 0.7834, 0.395, 0.893], ["Sc", 0.2124, 0.8637, 0.8192], ["O", 0.6675, 0.6757, 0.6722], ["O", 0.7327, 0.947, 0.6864], ["Sc", 0.4947, 0.7894, 0.9425], ["Sc", 0.0409, 0.1485, 0.8861], ["Sc", 0.1805, 0.4749, 0.9397], ["N", 0.3034, 0.1617, 0.6287], ["Sc", 0.7776, 0.8861, 0.7715], ["O", 0.3159, 0.6286, 0.6216], ["Sc", 0.4458, 0.754, 0.8271], ["O", 0.8607, 0.5805, 0.8396], ["O", 0.9578, 0.2574, 0.7312], ["N", 0.6116, 0.7731, 0.9115], ["O", 0.1639, 0.3193, 0.9631], ["N", 0.8052, 0.646, 0.9546], ["Sc", 0.5953, 0.4877, 0.9401], ["Sc", 0.7356, 0.0367, 0.8259], ["Sc", 0.1572, 0.075, 0.7116], ["N", 0.5805, 0.8984, 0.8544], ["O", 0.1756, 0.2193, 0.8527], ["Sc", 0.2033, 0.6529, 0.7685], ["O", 0.2222, 0.1971, 0.9079], ["Y", 0.5108, 0.1733, 0.7122], ["O", 0.5255, 0.4994, 0.6255], ["O", 0.3287, 0.142, 0.9625], ["N", 0.1639, 0.7577, 0.7369], ["Y", 0.8318, 0.337, 0.6566], ["O", 0.4176, 0.7876, 0.6808], ["N", 0.3047, 0.0465, 0.6891], ["O", 0.8682, 0.6177, 0.7429], ["O", 0.2092, 0.5189, 0.7399], ["O", 0.0272, 0.4348, 0.8503], ["N", 0.6321, 0.8325, 0.6267], ["Y", 0.4671, 0.6259, 0.6502], ["Y", 0.1657, 0.6213, 0.8778], ["Y", 0.1253, 0.323, 0.7668], ["N", 0.2718, 0.3078, 0.7989], ["Y", 0.6954, 0.4612, 0.7671], ["O", 0.5288, 0.3423, 0.8432], ["Sc", 0.045, 0.8191, 0.7608], ["O", 0.0241, 0.4912, 0.9598], ["N", 0.7988, 0.5122, 0.6838], ["Sc", 0.4272, 0.9984, 0.7732], ["Y", 0.49, 0.1424, 0.9358], ["O", 0.4868, 0.9689, 0.9581], ["N", 0.5258, 0.2325, 0.7601], ["Y", 0.9918, 0.5754, 0.7098], ["O", 0.318, 0.6479, 0.9628], ["Sc", 0.4555, 0.4451, 0.8198], ["Sc", 0.1726, 0.1586, 0.9468], ["Y", 0.16, 0.9407, 0.6486], ["Y", 0.7955, 0.1954, 0.7671], ["N", 0.6199, 0.175, 0.6745], ["Sc", 0.7114, 0.5439, 0.6483], ["N", 0.519, 0.4388, 0.8978], ["O", 0.8705, 0.1017, 0.8607], ["Y", 0.5963, 0.9814, 0.6533], ["O", 0.178, 0.8056, 0.6215], ["N", 0.732, 0.6978, 0.8637], ["O", 0.6717, 0.8329, 0.8075], ["N", 0.2212, 0.0002, 0.78], ["N", 0.9215, 0.1233, 0.7928], ["O", 0.8479, 0.708, 0.6261], ["Sc", 0.2856, 0.8563, 0.7035], ["O", 0.4661, 0.4992, 0.9637], ["Sc", 0.4816, 0.6018, 0.8865], ["Y", 0.8201, 0.8435, 0.9384], ["Y", 0.8808, 0.512, 0.9321], ["O", 0.0148, 0.0097, 0.6262], ["O", 0.6431, 0.7202, 0.7408], ["N", 0.238, 0.2501, 0.7346]]}, "structure_after_r2scan": {"lattice_angstrom": [[9.567, 5.524, 0.0], [-9.567, 5.524, 0.0], [0.0, 0.0, 47.858]], "sites_fractional": [["Ga", 0.0, 0.5045, 0.5858], ["Ga", 0.1713, 0.8354, 0.5841], ["Ga", 0.0043, 0.0052, 0.5868], ["Ga", 0.1693, 0.3416, 0.5758], ["Ga", 0.3374, 0.6731, 0.5846], ["Ga", 0.3366, 0.1722, 0.5893], ["Ga", 0.5104, 0.505, 0.588], ["Ga", 0.664, 0.8384, 0.5882], ["Ga", 0.4994, 0.0076, 0.587], ["Ga", 0.6721, 0.342, 0.5883], ["Ga", 0.8386, 0.6789, 0.5872], ["Ga", 0.8338, 0.1676, 0.591], ["N", 0.1677, 0.6663, 0.5715], ["N", 0.3349, 0.0075, 0.5725], ["N", 0.1699, 0.1725, 0.5729], ["N", 0.3421, 0.5054, 0.5724], ["N", 0.501, 0.8423, 0.5725], ["N", 0.5034, 0.3361, 0.5738], ["N", 0.67, 0.6741, 0.573], ["N", 0.8371, 0.0055, 0.5743], ["N", 0.6726, 0.1742, 0.5746], ["N", 0.8349, 0.5086, 0.5735], ["N", 0.0053, 0.841, 0.5726], ["N", 0.9973, 0.3342, 0.573], ["Ga", 0.1666, 0.6665, 0.5315], ["Ga", 0.3345, 0.0015, 0.5323], ["Ga", 0.1673, 0.164, 0.5314], ["Ga", 0.3383, 0.5038, 0.531], ["Ga", 0.5013, 0.8358, 0.5322], ["Ga", 0.5006, 0.3334, 0.5331], ["Ga", 0.6676, 0.6682, 0.5327], ["Ga", 0.8333, 0.0008, 0.5333], ["Ga", 0.6676, 0.1679, 0.5334], ["Ga", 0.8323, 0.5012, 0.5327], ["Ga", 0.9999, 0.8336, 0.5321], ["Ga", 0.9954, 0.3324, 0.5315], ["N", 0.0, 0.5, 0.5186], ["N", 0.1667, 0.8333, 0.5186], ["N", 0.0, 0.0, 0.5186], ["N", 0.1667, 0.3333, 0.5186], ["N", 0.3333, 0.6667, 0.5186], ["N", 0.3333, 0.1667, 0.5186], ["N", 0.5, 0.5, 0.5186], ["N", 0.6667, 0.8333, 0.5186], ["N", 0.5, 0.0, 0.5186], ["N", 0.6667, 0.3333, 0.5186], ["N", 0.8333, 0.6667, 0.5186], ["N", 0.8333, 0.1667, 0.5186], ["Ga", 0.0, 0.5, 0.4777], ["Ga", 0.1667, 0.8333, 0.4777], ["Ga", 0.0, 0.0, 0.4777], ["Ga", 0.1667, 0.3333, 0.4777], ["Ga", 0.3333, 0.6667, 0.4777], ["Ga", 0.3333, 0.1667, 0.4777], ["Ga", 0.5, 0.5, 0.4777], ["Ga", 0.6667, 0.8333, 0.4777], ["Ga", 0.5, 0.0, 0.4777], ["Ga", 0.6667, 0.3333, 0.4777], ["Ga", 0.8333, 0.6667, 0.4777], ["Ga", 0.8333, 0.1667, 0.4777], ["N", 0.1667, 0.6667, 0.4644], ["N", 0.3333, 1.0, 0.4644], ["N", 0.1667, 0.1667, 0.4644], ["N", 0.3333, 0.5, 0.4644], ["N", 0.5, 0.8333, 0.4644], ["N", 0.5, 0.3333, 0.4644], ["N", 0.6667, 0.6667, 0.4644], ["N", 0.8333, 1.0, 0.4644], ["N", 0.6667, 0.1667, 0.4644], ["N", 0.8333, 0.5, 0.4644], ["N", 0.0, 0.8333, 0.4644], ["N", 1.0, 0.3333, 0.4644], ["Ga", 0.1667, 0.6667, 0.4235], ["Ga", 0.3333, 1.0, 0.4235], ["Ga", 0.1667, 0.1667, 0.4235], ["Ga", 0.3333, 0.5, 0.4235], ["Ga", 0.5, 0.8333, 0.4235], ["Ga", 0.5, 0.3333, 0.4235], ["Ga", 0.6667, 0.6667, 0.4235], ["Ga", 0.8333, 1.0, 0.4235], ["Ga", 0.6667, 0.1667, 0.4235], ["Ga", 0.8333, 0.5, 0.4235], ["Ga", 0.0, 0.8333, 0.4235], ["Ga", 1.0, 0.3333, 0.4235], ["N", 0.0, 0.5, 0.4101], ["N", 0.1667, 0.8333, 0.4101], ["N", 0.0, 0.0, 0.4101], ["N", 0.1667, 0.3333, 0.4101], ["N", 0.3333, 0.6667, 0.4101], ["N", 0.3333, 0.1667, 0.4101], ["N", 0.5, 0.5, 0.4101], ["N", 0.6667, 0.8333, 0.4101], ["N", 0.5, 0.0, 0.4101], ["N", 0.6667, 0.3333, 0.4101], ["N", 0.8333, 0.6667, 0.4101], ["N", 0.8333, 0.1667, 0.4101], ["Ga", 0.0, 0.5, 0.3692], ["Ga", 0.1667, 0.8333, 0.3692], ["Ga", 0.0, 0.0, 0.3692], ["Ga", 0.1667, 0.3333, 0.3692], ["Ga", 0.3333, 0.6667, 0.3692], ["Ga", 0.3333, 0.1667, 0.3692], ["Ga", 0.5, 0.5, 0.3692], ["Ga", 0.6667, 0.8333, 0.3692], ["Ga", 0.5, 0.0, 0.3692], ["Ga", 0.6667, 0.3333, 0.3692], ["Ga", 0.8333, 0.6667, 0.3692], ["Ga", 0.8333, 0.1667, 0.3692], ["N", 0.1667, 0.6667, 0.3558], ["N", 0.3333, 1.0, 0.3558], ["N", 0.1667, 0.1667, 0.3558], ["N", 0.3333, 0.5, 0.3558], ["N", 0.5, 0.8333, 0.3558], ["N", 0.5, 0.3333, 0.3558], ["N", 0.6667, 0.6667, 0.3558], ["N", 0.8333, 1.0, 0.3558], ["N", 0.6667, 0.1667, 0.3558], ["N", 0.8333, 0.5, 0.3558], ["N", 0.0, 0.8333, 0.3558], ["N", 1.0, 0.3333, 0.3558], ["H", 0.3333, 1.0, 0.3345], ["H", 0.1667, 0.1667, 0.3345], ["H", 0.3333, 0.5, 0.3345], ["H", 0.5, 0.8333, 0.3345], ["H", 0.6667, 0.6667, 0.3345], ["H", 0.6667, 0.1667, 0.3345], ["H", 0.8333, 0.5, 0.3345], ["H", 0.0, 0.8333, 0.3345], ["H", 1.0, 0.3333, 0.3345], ["Ga", 0.0004, 0.4948, 0.9973], ["Ga", 0.164, 0.8295, 0.0067], ["Ga", 0.9973, 0.9965, 0.0018], ["Ga", 0.1662, 0.3261, 0.9996], ["Ga", 0.3302, 0.6593, 0.0004], ["Ga", 0.3307, 0.1611, 0.9994], ["Ga", 0.4935, 0.4962, 0.9993], ["Ga", 0.6622, 0.8254, 0.0025], ["Ga", 0.4976, 0.9877, 0.9975], ["Ga", 0.6605, 0.3297, 0.9943], ["Ga", 0.8251, 0.6561, 0.9943], ["Ga", 0.83, 0.1613, 0.0064], ["N", 0.1627, 0.6612, 0.0135], ["N", 0.335, 0.9953, 0.0132], ["N", 0.166, 0.1617, 0.0141], ["N", 0.3268, 0.493, 0.0143], ["N", 0.4948, 0.827, 0.0143], ["N", 0.4962, 0.3281, 0.0125], ["N", 0.6663, 0.6596, 0.0135], ["N", 0.8307, 0.9958, 0.0152], ["N", 0.6611, 0.1611, 0.0115], ["N", 0.832, 0.4933, 0.0106], ["N", 0.9934, 0.8249, 0.0127], ["N", 0.9991, 0.3292, 0.0128], ["Ga", 0.1662, 0.6641, 0.0546], ["Ga", 0.3355, 0.0015, 0.0544], ["Ga", 0.1677, 0.1671, 0.0543], ["Ga", 0.3334, 0.4991, 0.0543], ["Ga", 0.499, 0.833, 0.0544], ["Ga", 0.5003, 0.3334, 0.0531], ["Ga", 0.667, 0.6645, 0.0537], ["Ga", 0.8328, 0.9986, 0.0556], ["Ga", 0.6638, 0.167, 0.0536], ["Ga", 0.8325, 0.4993, 0.052], ["Ga", 0.9964, 0.8308, 0.0543], ["Ga", 0.0018, 0.3348, 0.0543], ["N", 0.0, 0.5, 0.0676], ["N", 0.1667, 0.8333, 0.0676], ["N", 0.0, 0.0, 0.0676], ["N", 0.1667, 0.3333, 0.0676], ["N", 0.3333, 0.6667, 0.0676], ["N", 0.3333, 0.1667, 0.0676], ["N", 0.5, 0.5, 0.0676], ["N", 0.6667, 0.8333, 0.0676], ["N", 0.5, 0.0, 0.0676], ["N", 0.6667, 0.3333, 0.0676], ["N", 0.8333, 0.6667, 0.0676], ["N", 0.8333, 0.1667, 0.0676], ["Ga", 0.0, 0.5, 0.1085], ["Ga", 0.1667, 0.8333, 0.1085], ["Ga", 0.0, 0.0, 0.1085], ["Ga", 0.1667, 0.3333, 0.1085], ["Ga", 0.3333, 0.6667, 0.1085], ["Ga", 0.3333, 0.1667, 0.1085], ["Ga", 0.5, 0.5, 0.1085], ["Ga", 0.6667, 0.8333, 0.1085], ["Ga", 0.5, 0.0, 0.1085], ["Ga", 0.6667, 0.3333, 0.1085], ["Ga", 0.8333, 0.6667, 0.1085], ["Ga", 0.8333, 0.1667, 0.1085], ["N", 0.1667, 0.6667, 0.1219], ["N", 0.3333, 1.0, 0.1219], ["N", 0.1667, 0.1667, 0.1219], ["N", 0.3333, 0.5, 0.1219], ["N", 0.5, 0.8333, 0.1219], ["N", 0.5, 0.3333, 0.1219], ["N", 0.6667, 0.6667, 0.1219], ["N", 0.8333, 1.0, 0.1219], ["N", 0.6667, 0.1667, 0.1219], ["N", 0.8333, 0.5, 0.1219], ["N", 0.0, 0.8333, 0.1219], ["N", 1.0, 0.3333, 0.1219], ["Ga", 0.1667, 0.6667, 0.1628], ["Ga", 0.3333, 1.0, 0.1628], ["Ga", 0.1667, 0.1667, 0.1628], ["Ga", 0.3333, 0.5, 0.1628], ["Ga", 0.5, 0.8333, 0.1628], ["Ga", 0.5, 0.3333, 0.1628], ["Ga", 0.6667, 0.6667, 0.1628], ["Ga", 0.8333, 1.0, 0.1628], ["Ga", 0.6667, 0.1667, 0.1628], ["Ga", 0.8333, 0.5, 0.1628], ["Ga", 0.0, 0.8333, 0.1628], ["Ga", 1.0, 0.3333, 0.1628], ["N", 0.0, 0.5, 0.1762], ["N", 0.1667, 0.8333, 0.1762], ["N", 0.0, 0.0, 0.1762], ["N", 0.1667, 0.3333, 0.1762], ["N", 0.3333, 0.6667, 0.1762], ["N", 0.3333, 0.1667, 0.1762], ["N", 0.5, 0.5, 0.1762], ["N", 0.6667, 0.8333, 0.1762], ["N", 0.5, 0.0, 0.1762], ["N", 0.6667, 0.3333, 0.1762], ["N", 0.8333, 0.6667, 0.1762], ["N", 0.8333, 0.1667, 0.1762], ["Ga", 0.0, 0.5, 0.2171], ["Ga", 0.1667, 0.8333, 0.2171], ["Ga", 0.0, 0.0, 0.2171], ["Ga", 0.1667, 0.3333, 0.2171], ["Ga", 0.3333, 0.6667, 0.2171], ["Ga", 0.3333, 0.1667, 0.2171], ["Ga", 0.5, 0.5, 0.2171], ["Ga", 0.6667, 0.8333, 0.2171], ["Ga", 0.5, 0.0, 0.2171], ["Ga", 0.6667, 0.3333, 0.2171], ["Ga", 0.8333, 0.6667, 0.2171], ["Ga", 0.8333, 0.1667, 0.2171], ["N", 0.1667, 0.6667, 0.2304], ["N", 0.3333, 1.0, 0.2304], ["N", 0.1667, 0.1667, 0.2304], ["N", 0.3333, 0.5, 0.2304], ["N", 0.5, 0.8333, 0.2304], ["N", 0.5, 0.3333, 0.2304], ["N", 0.6667, 0.6667, 0.2304], ["N", 0.8333, 1.0, 0.2304], ["N", 0.6667, 0.1667, 0.2304], ["N", 0.8333, 0.5, 0.2304], ["N", 0.0, 0.8333, 0.2304], ["N", 1.0, 0.3333, 0.2304], ["H", 0.3333, 1.0, 0.2518], ["H", 0.1667, 0.1667, 0.2518], ["H", 0.3333, 0.5, 0.2518], ["H", 0.5, 0.8333, 0.2518], ["H", 0.6667, 0.6667, 0.2518], ["H", 0.6667, 0.1667, 0.2518], ["H", 0.8333, 0.5, 0.2518], ["H", 0.0, 0.8333, 0.2518], ["H", 1.0, 0.3333, 0.2518], ["N", 0.9936, 0.9611, 0.7275], ["Y", 0.5943, 0.8737, 0.721], ["Sc", 0.7784, 0.9382, 0.8786], ["Sc", 0.0043, 0.5564, 0.8146], ["O", 0.6621, 0.8416, 0.9654], ["O", 0.0973, 0.1765, 0.6831], ["O", 0.0641, 0.3713, 0.9038], ["O", 0.4543, 0.0959, 0.8229], ["Y", 0.8307, 0.8839, 0.6479], ["Sc", 0.7381, 0.532, 0.8683], ["O", 0.2985, 0.4535, 0.664], ["O", 0.1666, 0.5202, 0.7968], ["O", 0.4107, 0.8457, 0.7894], ["O", 0.7702, 0.0409, 0.7427], ["Y", 0.8133, 0.7413, 0.7124], ["Sc", 0.0115, 0.8514, 0.8776], ["N", 0.6341, 0.3223, 0.9556], ["O", 0.6666, 0.1165, 0.7945], ["Y", 0.127, 0.1096, 0.8124], ["O", 0.4993, 0.0094, 0.7318], ["Sc", 0.5084, 0.0422, 0.8595], ["N", 0.3369, 0.8379, 0.85], ["Sc", 0.651, 0.2779, 0.8156], ["O", 0.9608, 0.8881, 0.7914], ["O", 0.4639, 0.1475, 0.8909], ["O", 0.8386, 0.1733, 0.6298], ["Y", 0.1697, 0.6449, 0.6467], ["O", 0.0618, 0.4785, 0.6809], ["O", 0.1163, 0.7411, 0.7937], ["O", 0.6786, 0.3635, 0.6276], ["O", 0.7353, 0.2359, 0.8474], ["O", 0.349, 0.635, 0.9086], ["O", 0.6735, 0.597, 0.8005], ["Sc", 0.5017, 0.1968, 0.647], ["O", 0.1145, 0.9471, 0.8425], ["Y", 0.1992, 0.4134, 0.7041], ["O", 0.9963, 0.4924, 0.6235], ["Sc", 0.4162, 0.299, 0.879], ["Sc", 0.9232, 0.0951, 0.713], ["O", 0.0715, 0.7272, 0.9], ["Sc", 0.8273, 0.7599, 0.8219], ["O", 0.1505, 0.7821, 0.6783], ["Sc", 0.3707, 0.2524, 0.7679], ["O", 0.4956, 0.04, 0.6251], ["Y", 0.1831, 0.2593, 0.6421], ["O", 0.9861, 0.0024, 0.9644], ["Sc", 0.2213, 0.4401, 0.8309], ["N", 0.9909, 0.0, 0.9033], ["Sc", 0.9081, 0.337, 0.8732], ["N", 0.838, 0.4181, 0.792], ["N", 0.4193, 0.5955, 0.8432], ["O", 0.8294, 0.4462, 0.8924], ["Sc", 0.2555, 0.9096, 0.8196], ["O", 0.6827, 0.6912, 0.6731], ["O", 0.7663, 0.9659, 0.6868], ["Sc", 0.4974, 0.7939, 0.9407], ["Sc", 0.0916, 0.206, 0.8855], ["Sc", 0.2014, 0.4784, 0.9381], ["N", 0.3197, 0.1769, 0.6285], ["Sc", 0.8296, 0.9368, 0.7715], ["O", 0.3344, 0.6542, 0.622], ["Sc", 0.492, 0.8019, 0.8264], ["O", 0.8992, 0.6269, 0.8386], ["O", 0.9984, 0.2929, 0.7307], ["N", 0.6423, 0.8272, 0.91], ["O", 0.1621, 0.3092, 0.9612], ["N", 0.8175, 0.6507, 0.9542], ["Sc", 0.6108, 0.4872, 0.9397], ["Sc", 0.7843, 0.0859, 0.8251], ["Sc", 0.1948, 0.1116, 0.712], ["N", 0.6286, 0.9485, 0.8535], ["O", 0.2264, 0.2723, 0.8528], ["Sc", 0.2458, 0.696, 0.7683], ["O", 0.2679, 0.2523, 0.9091], ["Y", 0.5474, 0.2116, 0.713], ["O", 0.5339, 0.5164, 0.6259], ["O", 0.2994, 0.1169, 0.9615], ["N", 0.2012, 0.7968, 0.7366], ["Y", 0.851, 0.3624, 0.6581], ["O", 0.4527, 0.8189, 0.6825], ["N", 0.3423, 0.0852, 0.6875], ["O", 0.9045, 0.661, 0.7423], ["O", 0.2469, 0.5587, 0.7393], ["O", 0.0722, 0.4843, 0.8503], ["N", 0.6508, 0.8491, 0.6266], ["Y", 0.4843, 0.6504, 0.6512], ["Y", 0.2141, 0.6674, 0.8783], ["Y", 0.1662, 0.3652, 0.7667], ["N", 0.3122, 0.3509, 0.7986], ["Y", 0.736, 0.5074, 0.7675], ["O", 0.5713, 0.3844, 0.8436], ["Sc", 0.0866, 0.8612, 0.7611], ["O", 0.0363, 0.4969, 0.9592], ["N", 0.8225, 0.5345, 0.6838], ["Sc", 0.4717, 0.0444, 0.7746], ["Y", 0.473, 0.132, 0.9363], ["O", 0.4856, 0.9663, 0.9586], ["N", 0.5677, 0.2766, 0.7616], ["Y", 0.0244, 0.6122, 0.71], ["O", 0.3237, 0.6508, 0.9628], ["Sc", 0.495, 0.484, 0.8202], ["Sc", 0.1514, 0.1381, 0.9413], ["Y", 0.1779, 0.9613, 0.6495], ["Y", 0.838, 0.2403, 0.766], ["N", 0.6469, 0.194, 0.6758], ["Sc", 0.7185, 0.5548, 0.6497], ["N", 0.565, 0.4893, 0.8967], ["O", 0.9182, 0.1528, 0.8616], ["Y", 0.631, 0.0081, 0.6542], ["O", 0.1805, 0.8192, 0.6216], ["N", 0.788, 0.7576, 0.8662], ["O", 0.7247, 0.8804, 0.8083], ["N", 0.264, 0.0439, 0.7804], ["N", 0.9638, 0.1653, 0.7922], ["O", 0.8523, 0.7131, 0.6256], ["Sc", 0.3245, 0.8925, 0.7032], ["O", 0.4785, 0.5061, 0.962], ["Sc", 0.5269, 0.6512, 0.8854], ["Y", 0.824, 0.8502, 0.9375], ["Y", 0.9309, 0.5609, 0.93], ["O", 0.0292, 0.0237, 0.626], ["O", 0.6828, 0.7622, 0.7425], ["N", 0.2775, 0.2886, 0.7341]]}, "definitions": "The barrier for holes is the channel's valence edge less the insulator's, and that for electrons is the insulator's conduction edge less the channel's. By our own rule, the glass's valence edge passes over one filled level for every 20 anions, which in oxides usually puts it 0.2 to 0.7 eV under the highest, and with nitrogen can put it further. Its conduction edge passes over up to as many empty levels that are spread over fewer than ten atoms.", "run_times": ["r²SCAN and HSE06 on the channel's crystal (4 atoms): 11 s on 16 vCPUs (Intel Xeon).", "melt, quench and vibrations of the glass with PET-MAD, 6 runs (104 atoms): 1,626 to 2,167 s each on 4 vCPUs (AMD EPYC).", "r²SCAN relaxation of the glass in the DFT code, 6 runs (104 atoms): 159 to 746 s each on 16 vCPUs (Intel Xeon).", "levels of the glass in the DFT code, once with HSE06 and twice with dielectric-dependent PBE0, 6 runs (104 atoms): 358 to 598 s each on 16 vCPUs (Intel Xeon).", "melt and quench of the insulator on the channel with PET-MAD, 10 runs (291 atoms): 619 to 1,644 s each on 16 vCPUs (AMD EPYC, Intel Xeon).", "r²SCAN relaxation of the stack in the DFT code, 10 runs (381 atoms): 455 to 1,761 s each on 16 vCPUs (Intel Xeon)."]}